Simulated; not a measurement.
{"formula": "K3Cu2MgCl9", "space_group": "P-3m1", "property": "relaxed structure and formation energy", "method": {"name": "r²SCAN", "program": "dft", "known_error": "On oxides and halides in our tests, it missed measured formation enthalpies by 0.07 eV per atom and volumes by 1% on average. Its competing phases and elements may have used any of our builds. Put on one zero, their energies agreed within 0.13 meV per atom in nine of ten, but about one magnetic run in fifty ended in another state."}, "notes": ["A learned potential took the relaxation's first steps, and DFT finished it. No distortion of lower symmetry was looked for, except any that an order of spins or orbitals brings, so the crystal may be unstable against one.", "The hull is built from a list of measured and predicted phases of these elements, in the same method. Most of those were relaxed by a learned potential and then loosely by DFT, which in a few left the potential's cell as it was.", "In our tests the cohesive energies of 22 transition metals missed by 0.4 eV per atom on average, and a compound carries its elements' errors in proportion.", "A label such as K1 counts that element's sites, in the structure's order.", "The formation energy is relative to bcc K, fcc Cu, hcp Mg and Cl₂ molecules.", "Our list of phases has no other structure of this formula, so none was compared.", "Its gap is called direct or indirect in the zone of the magnetic cell, which is twice as large as the crystal's primitive cell and folds its bands.", "r²SCAN can choose the wrong magnetic order, or give one to a crystal that really has none."], "caution": "Some of these results are doubtful; see the notes after them.", "values": {"formation_energy_eV_per_atom": -1.605, "energy_above_hull_meV_per_atom": 49, "cohesive_energy_eV_per_atom": 3.19, "band_gap_eV": 0.21, "gap_is_direct": true, "least_direct_gap_eV": 0.21, "density_g_per_cm3": 2.81, "volume_Å3_per_atom": 23.13, "magnetic_order": "antiferromagnetic", "kind_of_order_is_decided_in_this_method": false, "net_moment_μB_per_formula_unit": 0.0, "dimensions_of_bonding": 3, "is_polar": false, "nearest_neighbours_Å": {"Cu–Cl": 2.4, "Mg–Cl": 2.48, "K–Cl": 3.43}, "neighbours": {"K1": "12 Cl (6 at 3.43 and 6 at 3.44 Å) [KCl₁₂ cuboctahedron]", "K2": "12 Cl (6 at 3.44, 3 at 3.45 and 3 at 3.46 Å) [KCl₁₂ cuboctahedron]", "Cu": "6 Cl (3 at 2.40 and 3 at 2.42 Å) [CuCl₆ octahedron]", "Mg": "6 Cl at 2.48 Å [MgCl₆ octahedron]", "Cl1": "2 Cu at 2.40 Å (180° apart) and 4 K (2 at 3.44 and 2 at 3.46 Å)", "Cl2": "1 Cu at 2.42 Å, 1 Mg at 2.48 Å and 4 K (1 at 3.43, 2 at 3.44 and 1 at 3.45 Å)"}, "lowest_mixture_of_other_formulas": [{"formula": "KCuCl3", "space_group": "P2_1/c", "share_of_atoms": 0.667, "formation_energy_eV_per_atom": -1.368, "structure_is_from": "the Materials Project"}, {"formula": "KMgCl3", "space_group": "Pnma", "share_of_atoms": 0.333, "formation_energy_eV_per_atom": -2.223, "structure_is_from": "Alexandria"}], "energy_above_that_mixture_meV_per_atom": 49}, "structure": {"cell": {"a": 6.887, "c": 8.447}, "sites": [["K", "1a", 0, 0, 0], ["K", "2d", "1/3", "2/3", 0.3359], ["Cu", "2d", "1/3", "2/3", 0.8398], ["Mg", "1b", 0, 0, 0.5], ["Cl", "3e", 0.5, 0, 0], ["Cl", "6i", 0.1687, 0.8313, 0.6715]], "relaxed_in": "r²SCAN", "before_relaxation": {"source": "a calculated one from the Alexandria database", "space_group": "P-3m1", "cell": {"a": 6.948, "c": 8.538}, "sites": [["K", "1a", 0, 0, 0], ["K", "2d", "1/3", "2/3", 0.3365], ["Cu", "2d", "1/3", "2/3", 0.8399], ["Mg", "1b", 0, 0, 0.5], ["Cl", "3e", 0.5, 0, 0], ["Cl", "6i", 0.1687, 0.8313, 0.6714]]}}, "notes_on_the_results": {"notes": ["Through its 6 Cl, Cu shares corners with 3 Cu (Cu–Cl–Cu 180°) and 3 Mg. Through its 6 Cl, Mg shares corners with 6 Cu. That count leaves out K.", "The magnetic order is undecided, since the states that were compared may fill their orbitals differently.", "In its magnetic order, a distortion strains the crystal by up to 1.1% and shifts atoms by up to 0.06 Å, which is averaged out in the structure that is given. Before that averaging, Cu has 6 Cl at 2.35 to 2.46 Å.", "Without a U, the gap in r²SCAN of a compound with moments on an open d shell can be several times too narrow."]}, "run_times": {"relaxation_and_ground_state": ["The learned potential PET-MAD, first guess at the structure, which DFT may not use (15 atoms): 14 s on 4 vCPUs (AMD EPYC).", "r²SCAN single point, 3 runs (15 atoms): from 11 s (100 k-points, light settings) to 21 s (100 k-points, spin-polarised, light settings) on 4 vCPUs (Intel Xeon), summing to 48 s.", "r²SCAN single point, 10 runs (spin-polarised): from 11 s (15 atoms, 144 k-points, light settings) to 49 s (30 atoms, 72 k-points, light settings) on 16 vCPUs (Intel Xeon), summing to 5.5 min.", "r²SCAN relaxation, 2 runs (spin-polarised): 16 s (15 atoms, 144 k-points, 4 steps) and 47 s (30 atoms, 36 k-points, 5 steps) on 16 vCPUs (Intel Xeon).", "r²SCAN single point (15 atoms, 100 k-points, spin-polarised, light settings): 6.1 min on 4 vCPUs (Intel Xeon).", "r²SCAN single point with band energies, 3 runs (30 atoms, 72 k-points, spin-polarised): from 41 s (bands at 32 k-points) to 90 s (bands at 79 k-points) on 16 vCPUs, summing to 3.4 min.", "Together these used 3.1 vCPU-hours."]}}